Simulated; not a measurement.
{"formula": "La4In2C", "space_group": "I4_1/amd", "property": "plasma frequency and Fermi velocity", "method": {"name": "r²SCAN", "program": "The DFT code and BoltzTraP2 26.3.1", "known_error": "In our tests on 28 metals, its plasma frequencies missed the measured ones by 13% in the median and were mostly too high, most of all in the magnets Fe and FeSn, at 1.7 and 2.6 times the measured."}, "notes": ["BoltzTraP2 interpolated the bands from 72 irreducible k-points. The sums over the Fermi surface are at 300 K, without spin–orbit coupling. The plasma frequency is Drude's, unscreened. All electrons are taken to have one mean free path λ, which isn't calculated. Correlations that make electrons heavier are left out."], "structure": {"origin_choice": 2, "cell": {"a": 5.234, "c": 29.712}, "sites": [["La", "8e", 0, 0.25, 0.1245], ["La", "8e", 0, 0.25, 0.7907], ["In", "8e", 0, 0.25, 0.2907], ["C", "4a", 0, 0.75, 0.125]], "relaxed_in": "r²SCAN", "starting_structure": "a calculated one, made by putting other elements into a structure from the Materials Project or the Crystallography Open Database and relaxing it with the learned potential PET-OMat"}, "values": {"plasma_frequency_eV": 2.39, "rms_fermi_velocity_1e5_m_per_s": 2.92, "resistivity_times_mean_free_path_1e-16_ohm_m2": 26.4, "lowest_plasma_frequency_eV": 1.73, "highest_plasma_frequency_eV": 2.65, "resistivity_times_mean_free_path_along_best_axis_1e-16_ohm_m2": 21.8, "resistivity_times_mean_free_path_along_worst_axis_1e-16_ohm_m2": 45.9}, "ground_state": {"method": "r²SCAN", "program": "dft", "energy_above_hull_meV_per_atom": 39, "magnetic_order": "none"}, "notes_on_the_results": {"notes": ["The plasma frequency is 2.65 eV in the ab plane and 1.73 along c, with a root mean square of 2.39. On their own k-mesh, these sums have 0.74 states per eV and atom at the Fermi level.", "The resistivity times λ is 21.8 × 10⁻¹⁶ Ω m² in the ab plane and 45.9 along c, with a harmonic mean of 26.4."]}, "run_times": {"this_property": ["r²SCAN single point with band energies, 3 runs (14 atoms, 128 k-points): from 13 s (bands at 30 k-points) to 66 s (bands at 320 k-points) on 16 vCPUs (AMD EPYC), summing to 97 s.", "BoltzTraP2, band interpolation and Boltzmann transport, 2 runs (14 atoms, 9 bands): 2 s (30 irreducible k-points) and 3 s (72 irreducible k-points) on 4 vCPUs (AMD EPYC).", "Together these used 26 vCPU-minutes."]}}